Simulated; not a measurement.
{"formula": "NiIr3", "space_group": "Imm2", "property": "optical response and colour of a metal", "method": {"name": "r²SCAN", "program": "dft", "known_error": "In our tests on 21 metals, its reflectance near 633 nm missed the measured one by 4 percentage points in the median, but by 19 to 28 in copper, TiN and AuAl₂, and in an earlier test by 38 in VN."}, "notes": ["The spectrum is that of independent particles, without local fields or spin–orbit coupling. The free electrons' damping isn't calculated, but taken as 0.1 eV. The transitions between bands are smeared by 0.1 eV, and their lifetimes, which would smooth peaks and dips, are left out.", "A reflectance is a flat surface's at normal incidence, and the colour is that of its mirror reflection in daylight. They and ε are means over polarisations. The film is free-standing and has that mean ε, and the sunlight is AM1.5G. The sphere is far smaller than the wavelength, and a value for a range is a mean over photon energy.", "These are the figures of the magnetic order that is given, and can change much with that order. The plasma energy and colour can be far off if the moments are false.", "The lowest plasmon is taken as the first energy at which ε₁ rises through zero with an ε₂ under 2, or under 5 if that zero is sharp.", "The remaining notes are on the crystal's structure and ground state.", "r²SCAN can give a metal moments that are too large, or that the real one lacks, and can choose the wrong order."], "values": {"unscreened_plasma_energy_of_free_electrons_eV": 5.89, "least_unscreened_plasma_energy_over_polarisations_eV": 4.79, "polarisation_of_plasmon_and_onset": "along a", "lowest_plasmon_eV": null, "interband_onset_eV": null, "reflectance_percent": {"450 nm": 66, "550 nm": 67, "633 nm": 69, "650 nm": 69}, "permittivity_at_633_nm": {"ε1": -11, "ε2": 38}, "interband_ε2": {"0.5 eV": 152, "0.75 eV": 93, "1 eV": 64, "1.25 eV": 49, "1.5 eV": 43, "2 eV": 36, "3 eV": 23, "5 eV": 7.8}, "plasmonic_quality_−ε1/ε2_at_633_nm": 0.29, "colour_CIELAB": {"L*": 86, "a*": 1, "b*": 1, "C*": 1}, "sunlight_absorbed_by_an_opaque_piece_percent": 28, "daylight_through_a_10_nm_film_percent": 11, "width_of_hyperbolic_range_eV": 0.0, "absorption_of_a_small_sphere_in_water_um2_per_um3": {"400 to 700 nm": 8.5, "700 to 1350 nm": 2.8}, "mean_interband_ε2_from_800_to_2500_nm": 73}, "structure": {"cell": {"a": 2.709, "b": 8.592, "c": 4.656}, "sites": [["Ni", "2a", 0, 0, 0], ["Ir", "2b", 0, 0.5, -0.0002], ["Ir", "4d", 0, 0.2506, 0.6671]], "relaxed_in": "r²SCAN", "starting_structure": "a calculated one from the Alexandria database"}, "ground_state": {"method": "r²SCAN", "program": "dft", "energy_above_hull_meV_per_atom": 50, "magnetic_order": "ferromagnetic"}, "notes_on_the_results": {"notes": ["The free electrons' plasma energy is 5.89 eV (6.9 along a, 4.8 along b and 5.8 along c). The plasmon is given for light polarised along a, where the crystal conducts best. That polarisation's ε₁ first rises through zero at 7.90 eV, but with an ε₂ of 3.5 that is too damped to count as a plasmon. With such a loss a zero counts only if its width is under a fifth of its energy, and this one's width is more than that energy. That polarisation has no plasmon up to 24 eV.", "For light polarised along a, the ε₂ of the transitions between bands is already over 1 at 0.3 eV, the lowest energy that is looked at, so no onset is given.", "At 633 nm, depending on the polarisation, it reflects 67% along a, 72% along b and 67% along c, a contrast of 6 points by the unrounded values.", "The absorption of a small sphere of it in water has no strong, clear peak between 0.5 and 5 eV, but rises to 56 μm² per μm³ by 5 eV. The sphere's plasmon needs ε₁ near −3.5 and a small ε₂.", "From 7.80 eV to 7.95 eV, ε₁ is negative for one polarisation and positive for another. But to count as hyperbolic it has to be larger in size than ε₂ in both, and no such range is 0.05 eV wide. Within that stretch it comes nearest at 7.89 eV, where ε is −0.01 + 3.5i along a, 0.07 + 3.7i along b and −0.07 + 3.4i along c.", "The remaining notes are on the crystal's structure and ground state.", "Another structure of this formula, one from the Materials Project in space group I4/mmm, lies 31 meV per atom below the crystal."]}, "run_times": {"this_property": ["r²SCAN single point with independent-particle optics (4 atoms, 3,840 k-points, 1,920-point k-mesh for the optics, 75 bands, k·p interpolation between the k-points, spin-polarised): 46 s on 16 vCPUs (AMD EPYC)."]}}